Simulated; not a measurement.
{"material": "amorphous SiO₂/largely crystalline HfO₂ with an oxide layer of Ca, at 3.6×10¹⁴ cations/cm²", "family": "thinner and thicker dipole layers between amorphous silica and largely crystalline hafnia", "design": {"dopant": "Ca", "codopant": null, "share": 50, "cations": 4}, "added_cations_1e14_per_cm2": {"Ca": 3.63}, "method": "Learned potentials made this structure. NEP89 quenched the two films, and PET-MAD relaxed them, and then, with every mass set to 25 u, melted the middle of the stack at 5000 K, held it at 3200 K for 4.5 ps, cooled it to 1400 K in 9 ps and then to 100 K, and relaxed it. r²SCAN at 500 eV (PAW, Γ point, dipole correction) then relaxed it for up to 12 steps, towards 0.12 eV/Å. Atoms tagged 0 stayed where the potentials put them, and those tagged 2 moved as one body. The undoped stacks' and crystalline oxides' values were calculated beforehand in the DFT code, with the same PAW files. A threshold shift is the vacuum step of a blank, which is the same stack with a layer of HfO₂, less this stack's. The blank's layer has as many cations as this one. What HSE06 adds to the blank is taken from a blank with eight. No cell was tested for whether bonds still join the silica to the hafnia.", "check_against_measurements": "At this dose the method failed its check. With La, Al and Y, mean shifts from the blank were 0.165 V off, where predicting no shift gives 0.166, though the three came out in the measured order. From the stack with no layer, which wasn't the check's zero, they were 0.05 V off. The measured values were interpolated or scaled from other doses, and the other elements and quantities are unchecked at this one. No measured shift was compared for Ca.", "limits": "There is no silicon channel, gate metal or fixed charge, and the layer was put at the interface by hand. The potentials have no explicit long-range electrostatics. PET-MAD's energies favour large dipoles more than r²SCAN's do, so it probably exaggerates differences between layers. The slab's free faces can set its gap. The melt's height is fixed by an assumed volume for each oxide, which the added thickness mostly repeats.", "note": "This is one small glass. Its step scatters from glass to glass by 0.6 to 1.2 V, depending on the layer, so only the mean of many is a prediction. A state's shares are as the DFT code divides it among the atoms, and another division would give other shares.", "zero_of_the_shifts": "The blank only adds HfO₂ to HfO₂, which should shift nothing, yet its vacuum step lies 0.21 ± 0.05 V from that of the stack with no layer, for an unknown cause. So the zero of these shifts is unsure by about that much, and those from the blank were mostly more negative than the measured ones.", "threshold_shift_of_all_cells_V": {"mean": -0.455, "standard_error": 0.08, "cells": 128, "mean_from_the_stack_with_no_layer": -0.241}, "r2SCAN": {"vacuum_step_hafnia_less_silica_eV": -0.624, "slab_gap_eV": 4.125, "highest_filled_state_shares": {"O": 0.94, "Si": 0.04, "Hf": 0.01, "Ca": 0.01}, "lowest_empty_state_shares": {"O": 0.39, "Si": 0.0, "Hf": 0.61, "Ca": 0.0}, "threshold_shift_V": -0.647, "largest_force_left_eV_per_angstrom": 0.05, "dopants": {"Ca": {"effective_coordination_number": 4.73, "oxygen_bond_angstrom": 2.358, "share_of_its_oxygens_on_Si": 0.67, "share_of_its_oxygens_on_Hf": 0.44}}, "Si_O_Si_bridges": 42, "oxygens_on_one_Si": 12, "O_O_bonds": 0}, "structure_from_the_learned_potentials": {"cell_angstrom": [10.5, 10.5, 28.0], "elements": "O Si O O O Si Si Si Si O O Si O O O O Si O O O O O O Si O Si O O O O O Si O O O O Si O O Si O O Si O Si Si O O O Si Si Si Si O Si Si O Si O O O Si Si O O O O O O O O O O Hf O O O Hf Hf Hf O O O Hf O O O O Hf Hf Hf Hf O Hf Hf O O O O O Hf Hf O O O Hf Hf Hf O O O O O O O Hf O O O O O O O Hf O O Hf Hf Hf O O Hf O O O O Hf O O O O O O Hf Ca Ca O Ca O O O Ca", "tags": "10011101111111000001100011010111011110101011100001010001110100000111000122221112212121111111212211222121222122221112111221121212211122112211221211111111", "positions_angstrom": [[4.8, 9.767, 12.396], [4.524, 10.298, 6.045], [1.972, 4.996, 6.591], [1.771, 2.459, 14.858], [0.183, 3.894, 10.222], [5.01, 4.237, 12.677], [3.104, 3.962, 7.161], [7.165, 0.255, 15.544], [6.197, 8.863, 12.589], [0.648, 8.354, 10.668], [6.246, 8.135, 14.022], [0.614, 8.809, 12.239], [5.198, 5.697, 13.324], [8.46, 4.182, 11.54], [4.598, 0.019, 7.683], [3.506, 0.895, 5.382], [0.924, 6.164, 7.056], [7.426, 4.479, 6.438], [9.435, 8.549, 8.755], [1.698, 2.667, 12.121], [7.412, 9.833, 12.248], [1.912, 10.171, 6.987], [0.801, 6.593, 8.625], [9.848, 1.529, 6.389], [0.371, 7.509, 13.1], [4.965, 7.038, 14.283], [3.828, 8.836, 5.821], [8.586, 1.723, 12.447], [4.62, 3.964, 6.494], [1.897, 1.269, 18.559], [5.104, 6.344, 9.433], [10.295, 7.485, 9.587], [3.237, 8.404, 8.339], [3.798, 3.487, 13.425], [5.484, 8.936, 9.521], [2.081, 9.571, 12.454], [3.436, 9.329, 11.605], [7.57, 10.186, 7.638], [6.378, 3.362, 12.813], [2.565, 8.672, 6.865], [7.631, 1.498, 16.505], [9.697, 3.078, 6.796], [8.017, 3.247, 12.807], [6.257, 7.612, 11.536], [5.159, 7.607, 10.377], [2.15, 1.126, 6.265], [9.974, 0.565, 7.702], [9.91, 5.659, 6.672], [6.497, 2.114, 7.025], [4.786, 4.782, 9.448], [7.138, 0.727, 6.455], [8.614, 0.144, 12.908], [8.919, 4.444, 7.144], [8.658, 4.427, 8.762], [4.135, 9.626, 8.968], [9.307, 4.701, 10.224], [3.664, 7.8, 11.054], [2.119, 3.292, 13.544], [6.092, 4.233, 8.64], [10.086, 10.071, 12.5], [2.488, 2.455, 7.161], [8.942, 10.105, 8.52], [6.124, 3.7, 7.097], [1.508, 7.546, 6.382], [8.492, 1.073, 5.61], [9.468, 6.331, 10.392], [8.978, 0.317, 9.946], [3.355, 10.278, 10.24], [3.309, 4.565, 8.626], [6.03, 0.002, 5.509], [0.724, 1.404, 5.532], [4.544, 4.348, 11.025], [3.631, 2.706, 20.8], [5.381, 3.822, 21.082], [0.134, 5.232, 20.6], [5.374, 5.193, 22.55], [3.669, 8.953, 17.015], [7.218, 0.373, 18.576], [0.372, 6.262, 14.683], [7.134, 1.239, 22.191], [7.132, 10.483, 20.609], [8.804, 9.408, 18.884], [1.88, 10.443, 22.563], [6.994, 5.201, 18.457], [7.128, 7.956, 20.792], [5.404, 1.224, 18.332], [3.495, 3.887, 16.838], [7.214, 4.122, 16.798], [1.687, 8.116, 17.428], [3.668, 0.105, 18.395], [0.259, 5.259, 18.427], [1.992, 2.508, 16.878], [3.619, 5.233, 20.6], [8.934, 3.255, 16.273], [8.885, 3.821, 21.084], [8.878, 5.196, 22.551], [10.443, 2.033, 17.002], [5.41, 3.973, 18.966], [8.886, 10.444, 22.561], [5.382, 10.444, 22.564], [5.379, 9.074, 21.091], [3.642, 5.006, 18.47], [3.628, 10.482, 20.607], [10.325, 7.156, 18.035], [0.134, 2.706, 20.802], [3.625, 6.484, 22.185], [1.882, 3.824, 21.088], [10.48, 0.481, 18.509], [0.133, 10.484, 20.603], [0.127, 7.958, 20.795], [5.385, 2.386, 22.611], [1.874, 7.637, 22.615], [8.921, 4.44, 18.843], [1.639, 7.242, 15.656], [5.452, 9.268, 18.954], [3.633, 1.237, 22.191], [5.161, 6.692, 15.839], [10.454, 4.704, 16.433], [7.162, 9.522, 16.696], [1.884, 2.386, 22.618], [5.379, 7.634, 22.613], [9.26, 7.192, 15.39], [8.785, 1.484, 18.928], [7.126, 6.487, 22.18], [8.645, 3.538, 14.278], [7.124, 5.232, 20.596], [5.556, 7.934, 17.37], [8.879, 9.074, 21.087], [0.133, 1.235, 22.191], [1.961, 9.307, 19.024], [3.687, 7.89, 13.946], [8.98, 8.231, 17.015], [7.135, 2.707, 20.797], [8.875, 7.636, 22.612], [5.717, 0.541, 14.988], [1.794, 3.935, 18.87], [1.877, 9.074, 21.088], [3.627, 7.957, 20.801], [2.183, 6.392, 18.306], [3.382, 1.087, 16.563], [1.878, 5.194, 22.562], [8.883, 2.387, 22.618], [7.442, 7.062, 17.725], [0.127, 6.488, 22.185], [3.692, 9.991, 14.804], [0.03, 1.647, 10.835], [0.146, 9.555, 16.989], [1.898, 4.758, 11.17], [1.459, 4.815, 13.549], [5.127, 6.419, 18.512], [8.408, 0.013, 14.515], [5.345, 2.542, 16.48]]}, "structure_after_r2SCAN": {"cell_angstrom": [10.5, 10.5, 28.0], "elements": "O Si O O O Si Si Si Si O O Si O O O O Si O O O O O O Si O Si O O O O O Si O O O O Si O O Si O O Si O Si Si O O O Si Si Si Si O Si Si O Si O O O Si Si O O O O O O O O O O Hf O O O Hf Hf Hf O O O Hf O O O O Hf Hf Hf Hf O Hf Hf O O O O O Hf Hf O O O Hf Hf Hf O O O O O O O Hf O O O O O O O Hf O O Hf Hf Hf O O Hf O O O O Hf O O O O O O Hf Ca Ca O Ca O O O Ca", "tags": "10011101111111000001100011010111011110101011100001010001110100000111000122221112212121111111212211222121222122221112111221121212211122112211221211111111", "positions_angstrom": [[4.9, 9.764, 12.314], [4.524, 10.298, 6.045], [1.972, 4.996, 6.591], [1.834, 2.354, 14.722], [0.218, 3.897, 10.168], [5.059, 4.199, 12.628], [3.104, 3.962, 7.161], [7.254, 0.219, 15.437], [6.275, 8.833, 12.519], [0.698, 8.365, 10.621], [6.298, 8.081, 13.94], [0.683, 8.798, 12.196], [5.197, 5.689, 13.202], [8.521, 4.177, 11.53], [4.598, 0.019, 7.683], [3.506, 0.895, 5.382], [0.924, 6.164, 7.056], [7.426, 4.479, 6.438], [9.435, 8.549, 8.755], [1.8, 2.598, 11.984], [7.502, 9.782, 12.178], [1.912, 10.171, 6.987], [0.801, 6.593, 8.625], [9.848, 1.529, 6.389], [0.448, 7.479, 13.026], [4.978, 7.022, 14.162], [3.828, 8.836, 5.821], [8.626, 1.708, 12.384], [4.62, 3.964, 6.494], [1.986, 1.181, 18.42], [5.106, 6.339, 9.38], [10.308, 7.492, 9.586], [3.237, 8.404, 8.339], [3.859, 3.423, 13.362], [5.503, 8.93, 9.464], [2.139, 9.56, 12.434], [3.5, 9.292, 11.608], [7.57, 10.186, 7.638], [6.441, 3.354, 12.792], [2.565, 8.672, 6.865], [7.709, 1.449, 16.413], [9.697, 3.078, 6.796], [8.078, 3.228, 12.786], [6.328, 7.593, 11.451], [5.203, 7.599, 10.323], [2.15, 1.126, 6.265], [9.974, 0.565, 7.702], [9.91, 5.659, 6.672], [6.497, 2.114, 7.025], [4.794, 4.782, 9.432], [7.138, 0.727, 6.455], [8.688, 0.128, 12.822], [8.919, 4.444, 7.144], [8.658, 4.427, 8.762], [4.135, 9.626, 8.968], [9.342, 4.704, 10.209], [3.716, 7.784, 11.007], [2.189, 3.203, 13.423], [6.092, 4.233, 8.64], [10.165, 10.072, 12.433], [2.488, 2.455, 7.161], [8.942, 10.105, 8.52], [6.124, 3.7, 7.097], [1.508, 7.546, 6.382], [8.492, 1.073, 5.61], [9.489, 6.333, 10.387], [8.973, 0.319, 9.94], [3.382, 10.266, 10.247], [3.309, 4.565, 8.626], [6.03, 0.002, 5.509], [0.724, 1.404, 5.532], [4.58, 4.315, 10.987], [3.72, 2.58, 20.631], [5.47, 3.696, 20.912], [0.223, 5.106, 20.43], [5.463, 5.067, 22.381], [3.745, 8.906, 16.851], [7.318, 0.28, 18.435], [0.454, 6.154, 14.562], [7.223, 1.113, 22.022], [7.22, 10.357, 20.44], [8.899, 9.303, 18.714], [1.969, 10.317, 22.394], [7.062, 5.134, 18.294], [7.217, 7.83, 20.623], [5.494, 1.124, 18.22], [3.564, 3.827, 16.674], [7.238, 4.073, 16.638], [1.782, 8.027, 17.25], [3.754, 0.019, 18.249], [0.37, 5.197, 18.278], [2.063, 2.445, 16.752], [3.708, 5.107, 20.43], [9.015, 3.212, 16.261], [8.973, 3.695, 20.915], [8.966, 5.07, 22.382], [10.526, 1.936, 16.874], [5.486, 3.882, 18.788], [8.975, 10.318, 22.392], [5.47, 10.318, 22.395], [5.467, 8.948, 20.922], [3.728, 4.933, 18.306], [3.717, 10.356, 20.438], [10.41, 7.076, 17.872], [0.222, 2.58, 20.633], [3.713, 6.358, 22.016], [1.97, 3.698, 20.919], [10.585, 0.364, 18.351], [0.222, 10.358, 20.434], [0.216, 7.832, 20.626], [5.474, 2.26, 22.441], [1.962, 7.51, 22.445], [9.014, 4.319, 18.585], [1.765, 7.082, 15.512], [5.526, 9.16, 18.794], [3.721, 1.111, 22.022], [5.131, 6.636, 15.708], [10.602, 4.613, 16.294], [7.244, 9.46, 16.549], [1.973, 2.26, 22.449], [5.468, 7.508, 22.444], [9.334, 7.065, 15.257], [8.891, 1.377, 18.793], [7.215, 6.361, 22.011], [8.733, 3.496, 14.243], [7.213, 5.106, 20.426], [5.64, 7.858, 17.213], [8.968, 8.948, 20.918], [0.222, 1.109, 22.022], [2.028, 9.21, 18.855], [3.743, 7.923, 13.78], [9.067, 8.147, 16.85], [7.224, 2.581, 20.628], [8.963, 7.51, 22.442], [5.82, 0.514, 14.853], [1.89, 3.838, 18.698], [1.966, 8.948, 20.919], [3.716, 7.831, 20.632], [2.263, 6.317, 18.172], [3.484, 1.05, 16.442], [1.967, 5.068, 22.392], [8.971, 2.261, 22.448], [7.518, 6.985, 17.547], [0.216, 6.362, 22.015], [3.762, 10.042, 14.69], [0.081, 1.637, 10.765], [0.245, 9.458, 16.802], [1.959, 4.738, 11.085], [1.503, 4.717, 13.411], [5.215, 6.34, 18.353], [8.507, -0.024, 14.428], [5.432, 2.493, 16.4]]}, "run_times": ["melt and quench of 2 cells with the learned potential PET-MAD, 64 runs (152 atoms): 1,801 to 5,402 s each on 4 vCPUs (AMD EPYC, Intel Xeon).", "r²SCAN relaxation, 128 runs (152 atoms): 85 to 883 s each on 16 vCPUs (AMD EPYC, Intel Xeon).", "HSE06 single point, 4 runs (152 atoms): 352 to 643 s each on 16 vCPUs (AMD EPYC, Intel Xeon)."]}